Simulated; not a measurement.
{"formula": "Na2CaUSe4", "space_group": "P2/m", "property": "magnetic ground state among collinear orders", "method": {"name": "r²SCAN+rVV10", "program": "dft", "known_error": "On compounds of Ce, Yb and the actinides in our tests, it told rightly whether a magnet has a net moment or is an antiferromagnet in 29 of 41, and gave moments to 30 of 43 that have no magnetic order. Its competing phases and elements may have used any of our builds. Put on one zero, their energies agreed within 0.13 meV per atom in nine of ten, but about one magnetic run in fifty ended in another state."}, "notes": ["The moments are spins alone, and a site's is that within a sphere whose radius is about 0.4 of its atom's shortest bond.", "A label such as Se1 counts that element's sites, in the structure's order.", "A partly filled 5f shell has several states in r²SCAN, and a calculation can end in one that is up to 0.1 eV per atom above the lowest, with another gap and another ranking of the magnetic orders.", "The moments on uranium are the spins alone, without the orbital moment, which opposes the spin and is usually as large or larger. The real moments on uranium, and their order, may be quite different, or they may vanish.", "r²SCAN puts the filled 5f levels of uranium too high and the empty ones too low, so the real gap may be much wider than r²SCAN's."], "caution": "Some of these results are doubtful; see the notes after them.", "values": {"magnetic_order": "antiferromagnetic", "kind_of_order_is_decided_in_this_method": false, "net_moment_μB_per_formula_unit": 0.0, "site_moments_μB": {"U": [2.0, -2.0], "Se1": [0.05, -0.05], "Se2": [0.04, -0.04]}, "list_of_orders": [{"order": "the ground state's order (spins opposed in none of the U–U pairs at 4.21 Å, none at 7.20 Å and all at 7.22 Å)", "energy_meV_per_magnetic_atom": -25}, {"order": "spins opposed in none of the U–U pairs at 4.21 Å, all at 7.20 Å and none at 7.22 Å", "energy_meV_per_magnetic_atom": -24}, {"order": "spins opposed in none of the U–U pairs at 4.21 Å, all at 7.20 Å and all at 7.22 Å", "energy_meV_per_magnetic_atom": -24}, {"order": "spins opposed in all of the U–U pairs at 4.21 Å, none at 7.20 Å and none at 7.22 Å", "energy_meV_per_magnetic_atom": -11.2}, {"order": "parallel spins", "energy_meV_per_magnetic_atom": 0}]}, "structure": {"cell": {"a": 7.202, "b": 4.208, "c": 7.219, "beta": 109.15}, "sites": [["Na", "1a", 0, 0, 0], ["Na", "1e", 0.5, 0.5, 0], ["Ca", "1f", 0, 0.5, 0.5], ["U", "1g", 0.5, 0, 0.5], ["Se", "2m", 0.2575, 0, 0.7328], ["Se", "2n", 0.2621, 0.5, 0.2646]], "relaxed_in": "r²SCAN+rVV10", "starting_structure": "a calculated one from the Alexandria database"}, "ground_state": {"method": "r²SCAN+rVV10", "program": "dft", "energy_above_hull_meV_per_atom": 1}, "notes_on_the_results": {"notes": ["By their coarse meshes of k-points, the list's energies can be several meV off.", "The magnetic order is undecided, since the lowest states are too close to rank with confidence. One of them has a net moment of 2.0 μB per formula unit, and the values are for another. Spins are parallel out to 7.20 Å, and opposed in all of the U–U pairs at 7.22 Å and in 3/5 at 8.35 Å. The spins form alternating (001) layers, 6.8 Å apart.", "This is the lowest state found from nine collinear starts. The list's distances and energies, per U, are from rougher runs with fewer k-points, on the structure relaxed from parallel spins. With the full k-points, and relaxed only where that promised a gain, this state lies 0.5 meV per U below parallel spins. Relaxing this order promised next to no gain, so its structure is the one to which the parallel start relaxed. The list leaves out further states, from −10.5 up.", "The list's differences are far larger than the final runs', so its states probably have other fillings of the orbitals, and those differences aren't couplings of the spins.", "Its bands and formation energy have no values with spin–orbit coupling, since the further runs for that didn't find the crystal's gap again, even without the coupling.", "The sizes of their spin moments in μB with the coupling, and in brackets without it, are: U 1.88 (2.02)."]}}